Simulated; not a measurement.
{"formula": "CaLaFeWO6", "space_group": "P1", "property": "Bader charges", "method": {"name": "r²SCAN+U (U = 2.5 eV on Fe and 3 eV on W), with Bader's analysis of the density", "program": "our DFT code", "known_error": "In our tests on over 100 crystals, our DFT code's and VASP's mean charges of an element differed by 0.01 e in the median, and by about 0.3 e at most, in perchlorates, where our DFT code's match a calculation with all the electrons."}, "notes": ["A Bader charge is not an oxidation state: in a salt it's usually smaller, and in an alloy it also counts how the atoms share the space.", "Our own script averages the atoms' charges, and gives any maximum of the density on a bond between two like atoms of a non-metal or metalloid to those atoms.", "The values leave out spin–orbit coupling.", "The remaining notes are on the crystal's structure and ground state.", "The gap in r²SCAN+U may be too narrow, but a U on Mo or W can also open a gap in a crystal that is really a metal.", "The magnetic orders were compared without spin–orbit coupling, which is strong on W, and can change which is lowest.", "r²SCAN+U can choose the wrong magnetic order, or give one to a crystal that really has none."], "caution": "The crystal's structure or ground state is in some doubt; see the notes after the results.", "values": {"mean_charges_e": {"Ca": 1.61, "La": 2.15, "Fe": 1.48, "W": 2.81, "O": -1.34}, "mean_basin_volumes_Å3": {"Ca": 11.7, "La": 17.5, "Fe": 9.3, "W": 9.5, "O": 12.8}}, "structure": {"cell": {"a": 5.549, "b": 5.737, "c": 7.852, "alpha": 90.44, "beta": 90.44, "gamma": 91.84}, "sites": [["Ca", "1a", 0, 0, 0], ["Ca", "1a", 0.49, 0.3884, 0.4944], ["La", "1a", 0.4642, 0.4913, 0], ["La", "1a", 0.9483, 0.8971, 0.5006], ["Fe", "1a", 0.4726, 0.9445, 0.2471], ["Fe", "1a", 0.9724, 0.4453, 0.7486], ["W", "1a", 0.4714, 0.9479, 0.7497], ["W", "1a", 0.9774, 0.4418, 0.2506], ["O", "1a", 0.075, 0.4695, 0.4825], ["O", "1a", 0.1733, 0.7361, 0.1956], ["O", "1a", 0.1773, 0.746, 0.7977], ["O", "1a", 0.2634, 0.2462, 0.2027], ["O", "1a", 0.2739, 0.2251, 0.8046], ["O", "1a", 0.3798, 0.976, 0.5147], ["O", "1a", 0.5777, 0.9226, 0.9803], ["O", "1a", 0.6605, 0.6621, 0.6915], ["O", "1a", 0.6871, 0.6338, 0.2955], ["O", "1a", 0.7604, 0.1574, 0.6978], ["O", "1a", 0.7728, 0.1528, 0.2983], ["O", "1a", 0.8877, 0.4112, 0.0148]], "relaxed_in": "r²SCAN+U (U = 2.5 eV on Fe and 3 eV on W)", "starting_structure": "a calculated one from the Materials Project"}, "ground_state": {"method": "r²SCAN+U", "program": "our DFT code", "energy_above_hull_meV_per_atom": 51, "magnetic_order": "ferrimagnetic"}, "notes_on_the_results": {"notes": ["The remaining notes are on the crystal's structure and ground state.", "The lowest calculated mixture of competing phases rests on the fitted energy of Fe, with which that metal's compounds are usually off by 0.1 eV for each of its atoms, and seldom by over 0.3. Alloys and other metal-rich compounds of Fe are left out in r²SCAN+U, and one of them might lower the mixture.", "Its opposed Fe and W moments are equal, as in an antiferromagnet, and it counts as ferrimagnetic only because no symmetry relates their sites."]}, "run_times": {"this_property": ["Our DFT code, r²SCAN+U single point with Bader charges (20 atoms, 196 k-points, spin-polarised): 3.1 min on 16 vCPUs (AMD EPYC)."]}}